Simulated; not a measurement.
{"formula": "KSnH3", "space_group": "P2_1/m", "property": "effective masses", "method": {"name": "r²SCAN without spin–orbit coupling or phonons, as the bare bands' conductivity masses, averaged over each edge's carriers at 300 K", "program": "The DFT code and BoltzTraP2 26.3.1", "known_error": "In our tests against HSE06 with spin–orbit coupling, r²SCAN's mean masses were 8% off for the electrons of 12 semiconductors and 13% off for the holes of nine, which were mostly too light."}, "notes": ["The layers lie in the ab plane.", "A carrier's mass is the harmonic mean over directions.", "The distance to the next band is the least at one k-point, among the states within 0.1 eV of the edge.", "Coordinates of k are in the reciprocal axes of the conventional cell.", "The remaining notes are on the crystal's structure and ground state.", "The gap in r²SCAN is typically 20 to 30% too narrow, by our tests."], "caution": "The crystal's structure or ground state is in some doubt; see the notes after the results.", "values": {"electron_mass_mₑ": 0.74, "electron_masses_by_direction_mₑ": {"at 8° from [101]": 0.67, "along b": 0.71, "at 14° from [10−1]": 0.87}, "electron_mass_within_layers_mₑ": 0.75, "electron_density_of_states_mass_mₑ": 1.1, "effective_density_of_conduction_states_at_300_K_per_cm3": 3e+19, "conduction_bottom_at": "near k = (0, 0.16, 0)", "distance_to_the_next_conduction_band_eV": 0.24, "hole_mass_mₑ": 1.1, "hole_masses_by_direction_mₑ": {"at 7° from [10−1]": 0.77, "at 15° from [101]": 1.4, "along b": 1.6}, "hole_mass_within_layers_mₑ": 1.2, "hole_density_of_states_mass_mₑ": 1.2, "effective_density_of_valence_states_at_300_K_per_cm3": 3.4e+19, "valence_top_at": "Γ", "distance_to_the_next_valence_band_eV": 0.98}, "structure": {"cell": {"a": 4.95, "b": 5.615, "c": 7.212, "beta": 107.3}, "sites": [["K", "2e", 0.155, 0.25, 0.2797], ["Sn", "2e", 0.3946, 0.25, 0.8349], ["H", "2e", 0.7516, 0.25, 0.8209], ["H", "4f", 0.2953, 0.0212, 0.6496]], "relaxed_in": "r²SCAN", "starting_structure": "a calculated one from the Alexandria database"}, "ground_state": {"method": "r²SCAN", "program": "dft", "energy_above_hull_meV_per_atom": 46, "magnetic_order": "none"}, "notes_on_the_results": {"notes": ["The remaining notes are on the crystal's structure and ground state.", "Another structure of this formula, one built by analogy with a form of KSiH₃, in space group Pnma, lies 8 meV per atom below the crystal."]}, "run_times": {"this_property": ["r²SCAN single point with band energies, 2 runs (10 atoms, 48 k-points): 8 s (bands at 1 k-point) and 16 s (bands at 84 k-points) on 4 vCPUs (Intel Xeon).", "r²SCAN single point with band energies, 4 runs (10 atoms, 48 k-points): from 4 s to 11 s (both of those: bands at 320 k-points) on 16 vCPUs, summing to 31 s.", "BoltzTraP2, band interpolation and Boltzmann transport (10 atoms, 4 bands, 585 irreducible k-points): 10 s on 4 vCPUs (Intel Xeon).", "Together these used 11 vCPU-minutes."]}}